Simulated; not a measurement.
{"formula": "Sc7Au2Se2", "space_group": "Imm2", "property": "magnetic ground state among collinear orders", "method": {"name": "r²SCAN", "program": "dft", "known_error": "On metals with no moment on V to Ni or in an f shell in our tests, it told rightly whether a magnet has a net moment or is an antiferromagnet in 4 of 7, gave moments to 7 of 18 that have no magnetic order, and made weak magnets' moments several times too large. Its competing phases and elements may have used any of our builds. Put on one zero, their energies agreed within 0.13 meV per atom in nine of ten, but about one magnetic run in fifty ended in another state."}, "notes": ["The moments are spins alone, and a site's is that within a sphere whose radius is about 0.4 of its atom's shortest bond.", "A label such as Sc1 counts that element's sites, in the structure's order.", "The values with spin–orbit coupling rest on a further run, with no atom moved and the spins started along c. All the others leave it out.", "The polarisation is averaged over about 0.1 eV."], "caution": "Some of these results are doubtful; see the notes after them.", "values": {"magnetic_order": "ferromagnetic", "kind_of_order_is_decided_in_this_method": false, "net_moment_μB_per_formula_unit": 2.12, "magnetisation_T": 0.11, "site_moments_μB": {"Sc1": 0.17, "Sc2": 0.26, "Sc3": 0.13, "Sc4": 0.1}, "spin_polarisation_at_fermi_level_percent": 33, "with_spin_orbit": {"sizes_of_spin_moments_μB": {"Sc": {"from": 0.09, "to": 0.23}}, "net_spin_moment_μB_per_formula_unit": 1.83}, "without_it_on_the_same_k_points": {"sizes_of_spin_moments_μB": {"Sc": {"from": 0.09, "to": 0.23}}, "net_spin_moment_μB_per_formula_unit": 1.82}, "list_of_orders": [{"order": "parallel spins", "energy_meV_per_magnetic_atom": 0}, {"order": "spins opposed in all of the Sc1–Sc2 pairs at 5.53 Å (0.2 μB on only 2/5 of the Sc)", "energy_meV_per_magnetic_atom": 3.0}, {"order": "spins opposed in all of the Sc2–Sc3 pairs at 3.41 Å and none of the Sc1–Sc2 pairs at 5.53 Å (0.2 μB on only 1/5 of the Sc)", "energy_meV_per_magnetic_atom": 3.5}]}, "structure": {"cell": {"a": 3.766, "b": 13.989, "c": 8.887}, "sites": [["Sc", "2a", 0, 0, 0], ["Sc", "4d", 0, 0.1178, 0.4057], ["Sc", "4d", 0, 0.3187, 0.6231], ["Sc", "4d", 0, 0.3661, 0.2508], ["Au", "4d", 0, 0.2363, 0.9226], ["Se", "2a", 0, 0, 0.6568], ["Se", "2b", 0, 0.5, 0.7516]], "relaxed_in": "r²SCAN", "starting_structure": "a calculated one, made by putting other elements into a structure from the Materials Project or the Crystallography Open Database and relaxing it with the learned potential PET-OMat"}, "ground_state": {"method": "r²SCAN", "program": "dft", "energy_above_hull_meV_per_atom": 32}, "notes_on_the_results": {"notes": ["By their coarse meshes of k-points, the list's energies can be several meV off.", "The magnetic order is undecided, since the lowest states are too close to rank with confidence. One of them has opposed spins and no net moment, and the values are for another. The pairs that Se bridges at over 140° are Sc–Se–Sc at 5.47 Å (142°) and 5.53 Å (144°). DFT often gives a metal weak moments that the real one lacks, so this one's may not be real.", "This is the lowest state found from 12 collinear starts. The list's distances and energies, per magnetic atom, are from rougher runs with fewer k-points, on the structure relaxed from parallel spins. With the two compared states relaxed and with the full k-points, the best other state lies 1.3 meV per magnetic atom higher. The list leaves out the state without moments, which lies at +7.9. The atoms that count as magnetic here are 5/7 of the Sc."]}}